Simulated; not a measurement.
{"formula": "Rb4Hg2O", "space_group": "C2/m", "property": "Bader charges", "method": {"name": "r²SCAN, with Bader's analysis of the density", "program": "our DFT code", "known_error": "In our tests on over 100 crystals, our DFT code's and VASP's mean charges of an element differed by 0.01 e in the median, and by about 0.3 e at most, in perchlorates, where our DFT code's match a calculation with all the electrons."}, "notes": ["A Bader charge is not an oxidation state: in a salt it's usually smaller, and in an alloy it also counts how the atoms share the space.", "Our own script averages the atoms' charges, and gives any maximum of the density on a bond between two like atoms of a non-metal or metalloid to those atoms.", "Electrons between the atoms, as in an electride, count as an atom's unless the density has a maximum there.", "The values leave out spin–orbit coupling."], "values": {"mean_charges_e": {"Rb": 0.69, "Hg": -0.64, "O": -1.5}, "mean_basin_volumes_Å3": {"Rb": 35.5, "Hg": 52.5, "O": 22.6}}, "structure": {"cell": {"a": 17.376, "b": 4.268, "c": 7.291, "beta": 90.63}, "sites": [["Rb", "4i", 0.1459, 0, 0.8781], ["Rb", "4i", 0.4591, 0, 0.7677], ["Hg", "4i", 0.2146, 0, 0.3874], ["O", "2a", 0, 0, 0]], "relaxed_in": "r²SCAN", "starting_structure": "a calculated one from the Alexandria database"}, "ground_state": {"method": "r²SCAN", "program": "our DFT code", "energy_above_hull_meV_per_atom": 36, "magnetic_order": "none"}, "run_times": {"this_property": ["Our DFT code, r²SCAN single point with Bader charges (7 atoms, 360 k-points): 8 s on 16 vCPUs (Intel Xeon)."]}}